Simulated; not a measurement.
{"series": "A molecule breaks one of a surface atom's bonds (the etchant: HF; the surface: Si₀.₅Ge₀.₅(100)-(2×1), with one H on each dimer atom; the site: 4; the bond: to *Ge (a back bond); the atom's end groups: F; the atom's bonds to the solid: 3)", "what_changes": "the proton's relay", "about": "These values are gathered from the members' own records, and the series may have further members that aren't given here. A pair of members is compared in the methods that have both. The methods disagree on it if two put it in opposite orders, each by more than any stated margin, and it's otherwise too close to tell if one is within that margin. Signs are counted likewise. A percentage is null where the mean size is within the margin. Agreement between methods doesn't show that they're right.", "quantities": [{"quantity": "the adsorption energy, in eV", "methods_and_checks": ["Plane-wave PAW DFT on slabs in VASP 6.6.1, with no zero-point terms. A learned potential proposed the structures, r²SCAN+rVV10 converged them, and any other method is a single point on those. Where 17 saddles from the same search were set against experiments, mostly for small molecules on silicon and metals, r²SCAN+rVV10's energy from the gas was off by 0.38 eV on average (70% of their mean size), and too low in 16. Against seven measured activation energies of eliminations from silanes, halodisilanes and germanes in the gas, r²SCAN+rVV10 with zero-point terms was off by 0.18 eV on average (8%), and missed our mark on the changes between like reactions (0.28 eV off, or about 100% of their mean size). On those molecules ωB97M-V (7%) and CCSD(T) (5%) met our marks. The highest step of one atom's removal didn't predict the measured activation energies of eight whole etches of Si and SiO₂, and missed our mark. Three of those, all by halogens or their atoms, had a stage for which no path to a stable product was found, and the other five were off by 0.8 eV on average (about 80%). These checks, and any counts of repeated searches, are from calculations in our DFT code, another code. The quickest 26 of 28 steps that were searched afresh in both codes had the same sort of outcome, though in one a search found only a part of the path. Their r²SCAN+rVV10 barriers and other energies differed by a mean 0.018 eV (under 2%), and by at most 0.05 eV but for two reaction energies (0.13 and 0.28 eV), whose searches probably found different products. The other 2 weren't compared. RPBE has no dispersion term, so can put a state that dispersion binds, as it does a large adsorbed molecule, far too high. The methods' agreement is therefore also counted without it. A value “on a cluster” is a hybrid's on the slab, corrected to the named method on a cluster that is cut from it, and so isn't independent of that hybrid's."], "members": [{"member": "H₂O", "note": "Its own record lists a doubt. Its path starts with one bond already parted, for which no saddle was located.", "r²SCAN+rVV10": -0.95, "HSE06-D3(BJ)": -0.81, "rev-vdW-DF2": -0.85, "RPBE": -0.07, "ωB97M-V on a cluster": -0.81}, {"member": "none", "note": "Its own record lists a doubt.", "r²SCAN+rVV10": -0.38, "HSE06-D3(BJ)": -0.32, "rev-vdW-DF2": -0.34, "RPBE": -0.06, "ωB97M-V on a cluster": -0.34}], "agreement": {"margin": 0.03, "all methods but RPBE and ωB97M-V on a cluster": {"on_each_member's_sign": {"agree": 2, "disagree": 0}, "on_each_pair's_order": {"agree": 1, "disagree": 0}}, "all methods": {"on_each_member's_sign": {"agree": 2, "disagree": 0}, "on_each_pair's_order": {"agree": 0, "disagree": 0, "too_close_to_tell": 1}}, "HSE06-D3(BJ) against r²SCAN+rVV10": {"on_each_member's_sign": {"agree": 2, "disagree": 0}, "on_each_pair's_order": {"agree": 1, "disagree": 0}, "mean_difference": 0.1, "mean_absolute_difference_as_percent_of_the_mean_size": 15.0, "mean_absolute_difference_in_changes_between_members_as_percent_of_their_mean_size": 14.0}, "rev-vdW-DF2 against r²SCAN+rVV10": {"on_each_member's_sign": {"agree": 2, "disagree": 0}, "on_each_pair's_order": {"agree": 1, "disagree": 0}, "mean_difference": 0.07, "mean_absolute_difference_as_percent_of_the_mean_size": 10.5, "mean_absolute_difference_in_changes_between_members_as_percent_of_their_mean_size": 10.5}, "RPBE against r²SCAN+rVV10": {"on_each_member's_sign": {"agree": 2, "disagree": 0}, "on_each_pair's_order": {"agree": 0, "disagree": 0, "too_close_to_tell": 1}, "mean_difference": 0.6, "mean_absolute_difference_as_percent_of_the_mean_size": 90.2, "mean_absolute_difference_in_changes_between_members_as_percent_of_their_mean_size": 98.2}, "ωB97M-V on a cluster against r²SCAN+rVV10": {"on_each_member's_sign": {"agree": 2, "disagree": 0}, "on_each_pair's_order": {"agree": 1, "disagree": 0}, "mean_difference": 0.09, "mean_absolute_difference_as_percent_of_the_mean_size": 13.5, "mean_absolute_difference_in_changes_between_members_as_percent_of_their_mean_size": 17.5}}}, {"quantity": "the reaction energy, in eV", "methods_and_checks": ["Plane-wave PAW DFT on slabs in VASP 6.6.1, with no zero-point terms. A learned potential proposed the structures, r²SCAN+rVV10 converged them, and any other method is a single point on those. Where 17 saddles from the same search were set against experiments, mostly for small molecules on silicon and metals, r²SCAN+rVV10's energy from the gas was off by 0.38 eV on average (70% of their mean size), and too low in 16. Against seven measured activation energies of eliminations from silanes, halodisilanes and germanes in the gas, r²SCAN+rVV10 with zero-point terms was off by 0.18 eV on average (8%), and missed our mark on the changes between like reactions (0.28 eV off, or about 100% of their mean size). On those molecules ωB97M-V (7%) and CCSD(T) (5%) met our marks. The highest step of one atom's removal didn't predict the measured activation energies of eight whole etches of Si and SiO₂, and missed our mark. Three of those, all by halogens or their atoms, had a stage for which no path to a stable product was found, and the other five were off by 0.8 eV on average (about 80%). These checks, and any counts of repeated searches, are from calculations in our DFT code, another code. The quickest 26 of 28 steps that were searched afresh in both codes had the same sort of outcome, though in one a search found only a part of the path. Their r²SCAN+rVV10 barriers and other energies differed by a mean 0.018 eV (under 2%), and by at most 0.05 eV but for two reaction energies (0.13 and 0.28 eV), whose searches probably found different products. The other 2 weren't compared. RPBE has no dispersion term, so can put a state that dispersion binds, as it does a large adsorbed molecule, far too high. The methods' agreement is therefore also counted without it. A value “on a cluster” is a hybrid's on the slab, corrected to the named method on a cluster that is cut from it, and so isn't independent of that hybrid's. A relay comes back unchanged, so it can't change this energy. Any differences here only show which forms of the surface and the product each case's search found."], "members": [{"member": "H₂O", "note": "Its own record lists a doubt.", "r²SCAN+rVV10": -0.84, "HSE06-D3(BJ)": -0.63, "rev-vdW-DF2": -0.7, "RPBE": -0.35, "ωB97M-V on a cluster": -0.8}, {"member": "none", "note": "Its own record lists a doubt.", "r²SCAN+rVV10": -0.84, "HSE06-D3(BJ)": -0.62, "rev-vdW-DF2": -0.71, "RPBE": -0.36, "ωB97M-V on a cluster": -0.8}], "agreement": {"margin": 0.03, "all methods but RPBE and ωB97M-V on a cluster": {"on_each_member's_sign": {"agree": 2, "disagree": 0}, "on_each_pair's_order": {"agree": 0, "disagree": 0, "too_close_to_tell": 1}}, "all methods": {"on_each_member's_sign": {"agree": 2, "disagree": 0}, "on_each_pair's_order": {"agree": 0, "disagree": 0, "too_close_to_tell": 1}}, "HSE06-D3(BJ) against r²SCAN+rVV10": {"on_each_member's_sign": {"agree": 2, "disagree": 0}, "on_each_pair's_order": {"agree": 0, "disagree": 0, "too_close_to_tell": 1}, "mean_difference": 0.215, "mean_absolute_difference_as_percent_of_the_mean_size": 25.6, "mean_absolute_difference_in_changes_between_members_as_percent_of_their_mean_size": null}, "rev-vdW-DF2 against r²SCAN+rVV10": {"on_each_member's_sign": {"agree": 2, "disagree": 0}, "on_each_pair's_order": {"agree": 0, "disagree": 0, "too_close_to_tell": 1}, "mean_difference": 0.135, "mean_absolute_difference_as_percent_of_the_mean_size": 16.1, "mean_absolute_difference_in_changes_between_members_as_percent_of_their_mean_size": null}, "RPBE against r²SCAN+rVV10": {"on_each_member's_sign": {"agree": 2, "disagree": 0}, "on_each_pair's_order": {"agree": 0, "disagree": 0, "too_close_to_tell": 1}, "mean_difference": 0.485, "mean_absolute_difference_as_percent_of_the_mean_size": 57.7, "mean_absolute_difference_in_changes_between_members_as_percent_of_their_mean_size": null}, "ωB97M-V on a cluster against r²SCAN+rVV10": {"on_each_member's_sign": {"agree": 2, "disagree": 0}, "on_each_pair's_order": {"agree": 0, "disagree": 0, "too_close_to_tell": 1}, "mean_difference": 0.04, "mean_absolute_difference_as_percent_of_the_mean_size": 4.8, "mean_absolute_difference_in_changes_between_members_as_percent_of_their_mean_size": null}}}]}